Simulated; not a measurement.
{"formula": "CaYCuSe2S", "space_group": "Cmcm", "property": "elastic stiffness", "method": {"name": "r²SCAN, from the stresses under strains of about 1% with the atoms relaxed, at 0 K", "program": "dft", "known_error": "In our tests of r²SCAN on semiconductors and insulators without moments, the bulk modulus was typically 6% from the measured one (167 crystals), and the shear modulus 4%, mostly too high (57)."}, "notes": ["The constants are the independent ones, in Voigt's notation, with x along a and y in the plane of a and b.", "The first three moduli are a polycrystal's, as Hill's means of Reuss's and Voigt's bounds, and they give the sound speeds and the Debye temperature. The hydrostatic bulk modulus is a single crystal's, in the limit of zero pressure. The minimum conductivity is Cahill's estimate of what vibrations alone would carry in the same solid fully disordered, at high temperature, and isn't the crystal's.", "An elastically stable crystal can still have unstable vibrations.", "The remaining notes are on the crystal's structure and ground state.", "r²SCAN puts Cu's and Ag's filled d levels too high, so such a compound's gap is typically 0.6 to 1.1 eV too narrow, and can close."], "caution": "Some of these results are doubtful; see the notes after them.", "values": {"bulk_modulus_GPa": 59.9, "shear_modulus_GPa": 26.7, "young_modulus_GPa": 69.6, "poisson_ratio": 0.31, "elastically_stable": true, "elastic_constants_GPa": {"C11": 134, "C12": 35.9, "C13": 28.9, "C22": 97.6, "C23": 38.0, "C33": 105, "C44": 8.0, "C55": 33.9, "C66": 39.6}, "density_g_per_cm3": 4.79, "hydrostatic_bulk_modulus_GPa": 59.6, "bulk_modulus_bounds_GPa": [59.6, 60.2], "shear_modulus_bounds_GPa": [21.4, 31.9], "universal_anisotropy_index": 2.4, "bulk_over_shear_modulus": 2.25, "young_moduli_along_x_y_z_GPa": [118, 78.7, 88.3], "linear_compressibilities_along_x_y_z_per_TPa": [4.49, 6.25, 6.03], "longitudinal_sound_speed_km_per_s": 4.46, "transverse_sound_speed_km_per_s": 2.36, "mean_sound_speed_km_per_s": 2.64, "debye_temperature_K": 280, "minimum_lattice_thermal_conductivity_W_per_m_K": 0.65}, "structure": {"cell": {"a": 3.955, "b": 12.994, "c": 10.314}, "sites": [["Ca", "4c", 0, 0.2578, 0.25], ["Y", "4a", 0, 0, 0], ["Cu", "4c", 0, 0.5211, 0.25], ["Se", "8f", 0, 0.3546, 0.5721], ["S", "4c", 0, 0.92, 0.25]], "relaxed_in": "r²SCAN", "starting_structure": "a calculated one from the Open Quantum Materials Database"}, "ground_state": {"method": "r²SCAN", "program": "dft", "energy_above_hull_meV_per_atom": 1, "magnetic_order": "none"}, "notes_on_the_results": {"notes": ["The crystal is so anisotropic that its polycrystal's shear modulus, and what follows from that, is only a rough guide."]}, "run_times": {"this_property": ["r²SCAN relaxation in a fixed cell for the elastic constants, 7 runs (12 atoms, 80 k-points): from 9 s (2 steps) to 19 s (4 steps) on 16 vCPUs (AMD EPYC), summing to 1.9 min."]}}